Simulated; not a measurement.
{"formula": "Ac2MgFeO6", "space_group": "C2/m", "property": "effective masses", "method": {"name": "r²SCAN+U without spin–orbit coupling or phonons, as the bare bands' conductivity masses, averaged over each edge's carriers at 300 K", "program": "The DFT code and BoltzTraP2 26.3.1", "known_error": "We have no test on magnets, whose masses depend strongly on the functional and the U."}, "notes": ["A carrier's mass is the harmonic mean over directions.", "The distance to the next band is the least at one k-point, among the states within 0.1 eV of the edge.", "A density-of-states mass is that of one band with both spins which would hold as many carriers.", "The moments are held in their order, which a real crystal may have lost at 300 K. Another order, even of nearly the same energy, can halve or double a heavy mass.", "These masses can depend strongly on the U, and with the same U two codes differed by a quarter in one of our tests. Real carriers in such a crystal may hop as small polarons, which are left out.", "Coordinates of k are in the reciprocal axes of the conventional cell.", "The remaining notes are on the crystal's structure and ground state.", "In our tests on oxides, the gap in r²SCAN with a U missed measured ones by 0.5 eV on average, and was about as often too wide as too narrow.", "r²SCAN+U can choose the wrong magnetic order, or give one to a crystal that really has none."], "caution": "Some of these results are doubtful; see the notes after them.", "values": {"electron_mass_mₑ": 1.1, "electron_masses_by_direction_mₑ": {"at 13° from the normal to the bc plane": 0.92, "along b": 1.1, "at 13° from c": 1.4}, "electron_density_of_states_mass_mₑ": 1.0, "effective_density_of_conduction_states_at_300_K_per_cm3": 2.7e+19, "conduction_bottom_at": "near k = (0.99, 0.49, −0.5)", "distance_to_the_next_conduction_band_of_its_spin_eV": "over 5", "distance_to_the_conduction_bottom_of_the_other_spin_eV": 1.38, "hole_mass_mₑ": 2.3, "hole_masses_by_direction_mₑ": {"at 12° from the normal to the bc plane": 1.3, "at 12° from c": 3.4, "along b": 4.0}, "hole_density_of_states_mass_mₑ": 1.6, "effective_density_of_valence_states_at_300_K_per_cm3": 5.2e+19, "valence_top_at": "Γ", "distance_to_the_next_valence_band_of_its_spin_eV": 0.75, "distance_to_the_valence_top_of_the_other_spin_eV": 0.69}, "structure": {"cell": {"a": 9.8, "b": 5.512, "c": 5.56, "beta": 123.83}, "sites": [["Mg", "2a", 0, 0, 0], ["Fe", "2d", 0, 0.5, 0.5], ["Ac", "4i", 0.249, 0, 0.7484], ["O", "4i", 0.2464, 0, 0.2026], ["O", "8j", 0.0225, 0.2607, 0.2853]], "relaxed_in": "r²SCAN+U (U = 2.5 eV on Fe)", "starting_structure": "a calculated one from the Alexandria database"}, "ground_state": {"method": "r²SCAN+U", "program": "dft", "energy_above_hull_meV_per_atom": 0, "magnetic_order": "ferromagnetic", "kind_of_order_is_decided_in_this_method": false}, "notes_on_the_results": {"notes": ["Electrons, whose edge lies at a point near k = (0.99, 0.49, −0.5): 0.92 mₑ at 13° from the normal to the bc plane, 1.13 along b and 1.41 at 13° from c, with a harmonic mean of 1.12. Their density-of-states mass, that of one band with both spins which would hold as many carriers as all their valleys do, is 1.04 mₑ. At the edge's own wavevector, the next band of its spin lies 6.22 eV higher. Among the states within 0.1 eV of the edge, that vertical distance falls to about 5.73 eV. The other spin's edge lies about 1.38 eV higher.", "The gap of these bands, 0.36 eV, is well under HSE06's, 1.51, but HSE06 can overstate the gaps of such compounds, so either may be the nearer.", "The real crystal may be a metal, without these band edges.", "The remaining notes are on the crystal's structure and ground state.", "The magnetic order is undecided, since the lowest states are too close to rank with confidence."]}, "run_times": {"this_property": ["r²SCAN+U single point with band energies, 6 runs (10 atoms, 300 k-points, spin-polarised): from 18 s (bands at 1 k-point) to 71 s (bands at 298 k-points) on 16 vCPUs, summing to 4.1 min.", "BoltzTraP2, band interpolation and Boltzmann transport (10 atoms, 2 bands, 640 irreducible k-points): 9 s on 4 vCPUs (AMD EPYC).", "Together these used 66 vCPU-minutes."]}}